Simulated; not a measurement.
{"formula": "Sn3AsTe2", "space_group": "C2/c", "property": "Bader charges", "method": {"name": "r²SCAN+rVV10, with Bader's analysis of the density", "program": "our DFT code", "known_error": "In our tests on over 100 crystals, our DFT code's and VASP's mean charges of an element differed by 0.01 e in the median, and by about 0.3 e at most, in perchlorates, where our DFT code's match a calculation with all the electrons."}, "notes": ["A Bader charge is not an oxidation state: in a salt it's usually smaller, and in an alloy it also counts how the atoms share the space.", "Our own script averages the atoms' charges, and gives any maximum of the density on a bond between two like atoms of a non-metal or metalloid to those atoms.", "Electrons between the atoms, as in an electride, count as an atom's unless the density has a maximum there.", "The values leave out spin–orbit coupling."], "values": {"mean_charges_e": {"Sn": 0.68, "As": -0.8, "Te": -0.62}, "mean_basin_volumes_Å3": {"Sn": 24.4, "As": 28.1, "Te": 35.3}}, "structure": {"cell": {"a": 13.788, "b": 6.1, "c": 8.602, "beta": 108.09}, "sites": [["Sn", "4e", 0, 0.0177, 0.25], ["Sn", "8f", 0.1464, 0.4979, 0.073], ["As", "4e", 0, 0.4882, 0.25], ["Te", "8f", 0.1719, 0.0027, 0.586]], "relaxed_in": "r²SCAN+rVV10", "starting_structure": "a calculated one from the Alexandria database"}, "ground_state": {"method": "r²SCAN+rVV10", "program": "our DFT code", "energy_above_hull_meV_per_atom": 43, "magnetic_order": "none"}, "run_times": {"this_property": ["Our DFT code, r²SCAN+rVV10 single point with Bader charges (12 atoms, 288 k-points): 29 s on 16 vCPUs (Intel Xeon)."]}}